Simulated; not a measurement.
{"material": "amorphous Ga₆₆Zn₁₈In₈Sn₈ oxide", "family": "amorphous oxide semiconductors", "design": {"base": "Ga", "second": "Zn", "second_percent": 18, "third": "In", "third_percent": 8, "fourth": "Sn", "fourth_percent": 8}, "nominal_atomic_percent": {"Ga": 26.94, "In": 3.27, "O": 59.18, "Sn": 3.27, "Zn": 7.35}, "method": "One cell of this glass, which learned potentials quenched from the melt and DFT then relaxed. One cell's values scatter about the glass's. Springs kept the hot anions from pairing. So fast a quench leaves more disorder than a real glass has, and the composition may really crystallise or unmix. VASP then calculated the cells in r²SCAN+rVV10 at one k-point, without spin. A cell counts as relaxed if no force is over 0.15 eV/Å. A learned potential proposes how the ions follow a strain or a field, and directions in which it slides are pinned. That can leave one cell's modulus a fifth too high. The moduli are Voigt's averages, an upper bound. Neighbours are counted within 1.32 times the cation's usual distance to its three nearest anions, and their means are over the cations. The mean bond length averages each kind of bond's median. The formation energy is from the elements' crystals and molecules, whose runs had their own cutoff and k-meshes, with no correction. The electrons' responses are plain r²SCAN's. ε∞ is from our DFT code, by perturbation theory on a 3×3×3 mesh, with the cells as VASP had relaxed them. The ions' part of κ is VASP's, with Born charges from a finite field at one k-point. The spectrum is VASP's, of independent electrons on a 3×3×3 mesh, with the empty bands raised by HSE06's shift. Tauc's line is fitted where α is 30,000 to 200,000 per cm, and no gap is given where it ends well below the cells' lowest transitions. The index is at 633 nm, from our DFT code's ε∞, with that spectrum's dispersion.", "check_against_measurements": {"summary": "Against measurements on dense films and bulk glasses of oxides and oxynitrides, this method's mean error, and its root-mean-square error in a change, were: density 1% low and 5% (45 cases); Young's modulus 18% low and 21% (29 cases); index 1% high and 3% (34 cases); dielectric constant κ 3% low and 37% (76 cases); Tauc gap 13% low and 23% (31 cases, and 1 with no value). Over amorphous materials of all sorts, they were 1% high and 2% for 50 bond lengths, and 1% high and 13% for 53 coordination numbers. No formation energy or thermal conductivity was compared. Those cases had ε∞ from VASP's finite field at one k-point, so the index and κ with our DFT code's ε∞ haven't been compared with measurements.", "properties": {"density": {"bar": "met", "least_change_taken_as_resolved": "12%"}, "Young's modulus": {"bar": "missed, with an error in a change of 21% (23% among films), against a bar of 11% and 64% for predicting no change", "least_change_taken_as_resolved": "26%"}, "refractive index": {"bar": "missed, with an error in a change of 4.1% among films, against a bar of 3.5% and 19% for predicting no change", "least_change_taken_as_resolved": "7%"}, "dielectric constant κ": {"bar": "missed, with an error in a change of 37% (45% among films), against a bar of 15% and 90% for predicting no change", "least_change_taken_as_resolved": "57%"}, "mean bond length": {"bar": "missed, with an error in a change of 2.7% among films, against a bar of 2% and 22% for predicting no change", "least_change_taken_as_resolved": "4%"}, "mean coordination number": {"bar": "missed, with an error in a change of 13% (15% among films), against a bar of 10% and 69% for predicting no change", "least_change_taken_as_resolved": "17%"}}}, "atoms_in_the_cell": {"Ga": 26, "In": 4, "O": 58, "Sn": 3, "Zn": 7}, "density_g_per_cm3": 5.685, "youngs_modulus_gpa": 113.388, "mean_coordination": 4.85, "mean_bond_length_angstrom": 1.967, "formation_energy_ev_per_atom": -1.915, "static_dielectric_constant": 13.005, "refractive_index": 1.991, "bulk_modulus_gpa": 115.208, "shear_modulus_gpa": 42.437, "electronic_dielectric_constant": 3.829, "hse06_gap_between_levels_at_gamma_ev": 3.024, "failures": [], "structure_from_the_learned_potential": {"cubic_cell_side_angstrom": 10.572, "positions_angstrom": {"Ga": [[7.555, 8.367, 4.853], [0.419, 4.675, 0.77], [4.557, 2.649, 10.542], [6.089, 9.875, 10.334], [8.125, 3.449, 7.569], [5.573, 3.444, 5.819], [8.519, 6.211, 0.204], [7.962, 5.742, 3.181], [8.76, 6.905, 7.556], [1.212, 6.892, 9.657], [1.548, 1.418, 10.405], [5.116, 9.039, 2.424], [0.435, 4.532, 7.026], [8.27, 0.092, 1.937], [7.635, 9.932, 7.498], [7.756, 1.496, 4.991], [9.822, 7.713, 2.198], [1.301, 7.153, 6.147], [8.651, 3.08, 1.957], [0.571, 5.013, 3.875], [4.566, 8.456, 7.591], [0.208, 9.345, 4.162], [5.194, 10.545, 4.805], [0.142, 2.041, 4.12], [7.528, 1.664, 9.685], [2.727, 9.135, 10.375]], "In": [[2.585, 2.768, 5.794], [4.385, 0.804, 8.086], [4.953, 6.441, 4.532], [4.672, 6.67, 0.367]], "O": [[7.419, 3.188, 5.877], [8.052, 7.045, 1.821], [5.828, 1.728, 4.442], [0.933, 8.261, 2.833], [2.012, 7.015, 7.859], [1.4, 2.993, 0.72], [6.628, 5.952, 10.503], [4.82, 6.915, 8.742], [4.656, 8.898, 0.446], [9.733, 6.117, 3.54], [9.972, 3.265, 7.827], [7.808, 10.208, 9.672], [5.62, 1.191, 9.934], [2.269, 4.276, 7.259], [7.897, 5.328, 7.867], [5.235, 4.902, 6.972], [5.874, 9.638, 8.309], [7.706, 8.13, 6.708], [4.387, 4.444, 9.925], [7.284, 4.093, 2.725], [4.39, 2.344, 6.733], [7.042, 6.529, 4.543], [4.332, 2.755, 1.732], [4.388, 7.16, 2.542], [10.455, 6.644, 0.669], [3.258, 9.572, 8.584], [8.28, 1.681, 0.767], [4.02, 10.246, 3.296], [7.111, 10.491, 5.781], [0.56, 0.376, 3.407], [1.041, 5.055, 9.586], [1.877, 6.182, 4.704], [5.918, 8.879, 4.152], [9.002, 8.894, 3.837], [8.156, 1.45, 7.925], [9.625, 1.391, 5.54], [8.365, 1.404, 3.224], [9.491, 9.461, 1.207], [0.08, 0.832, 9.486], [10.209, 3.373, 2.944], [4.692, 4.331, 4.408], [9.554, 9.803, 7.711], [1.645, 5.099, 2.259], [0.965, 8.735, 9.68], [9.14, 4.419, 0.62], [2.657, 7.257, 0.32], [6.886, 3.322, 9.029], [8.907, 7.502, 9.321], [0.991, 8.917, 5.767], [0.599, 3.749, 5.296], [4.09, 7.41, 6.125], [2.352, 0.084, 0.795], [1.573, 1.204, 6.901], [4.155, 10.156, 6.3], [2.196, 2.243, 3.836], [6.592, 9.945, 1.601], [3.112, 2.039, 9.423], [10.276, 6.215, 6.714]], "Sn": [[6.049, 5.179, 8.753], [10.207, 1.194, 7.481], [9.713, 9.451, 9.766]], "Zn": [[2.586, 3.365, 2.292], [3.53, 5.876, 7.301], [2.314, 6.973, 2.58], [2.227, 9.953, 6.759], [2.559, 3.967, 9.181], [5.623, 3.132, 3.067], [2.383, 0.414, 2.767]]}}, "structure_relaxed_by_dft": {"cubic_cell_side_angstrom": 10.545, "positions_angstrom": {"Ga": [[7.525, 8.359, 4.845], [0.405, 4.646, 0.762], [4.557, 2.639, 10.508], [6.08, 9.834, 10.312], [8.11, 3.44, 7.553], [5.567, 3.434, 5.788], [8.494, 6.19, 0.197], [7.937, 5.73, 3.187], [8.755, 6.893, 7.524], [1.195, 6.863, 9.63], [1.549, 1.405, 10.378], [5.098, 8.997, 2.413], [0.448, 4.533, 7.049], [8.271, 0.062, 1.97], [7.615, 9.912, 7.483], [7.737, 1.498, 4.98], [9.803, 7.694, 2.186], [1.329, 7.145, 6.118], [8.618, 3.064, 1.951], [0.57, 5.005, 3.865], [4.543, 8.438, 7.568], [0.197, 9.35, 4.14], [5.168, 10.515, 4.788], [0.146, 2.06, 4.119], [7.512, 1.65, 9.664], [2.723, 9.095, 10.355]], "In": [[2.6, 2.781, 5.78], [4.377, 0.802, 8.069], [4.926, 6.424, 4.531], [4.648, 6.626, 0.369]], "O": [[7.421, 3.196, 5.848], [8.021, 7.03, 1.818], [5.804, 1.733, 4.433], [0.942, 8.256, 2.828], [2.007, 7.008, 7.846], [1.398, 2.982, 0.719], [6.608, 5.946, 10.471], [4.808, 6.901, 8.716], [4.639, 8.856, 0.444], [9.709, 6.133, 3.55], [9.954, 3.245, 7.823], [7.8, 10.167, 9.64], [5.613, 1.173, 9.921], [2.293, 4.273, 7.247], [7.894, 5.315, 7.859], [5.246, 4.91, 6.931], [5.856, 9.617, 8.289], [7.674, 8.109, 6.699], [4.371, 4.444, 9.903], [7.252, 4.086, 2.715], [4.397, 2.343, 6.729], [7.016, 6.502, 4.561], [4.318, 2.739, 1.724], [4.378, 7.113, 2.532], [10.431, 6.609, 0.67], [3.245, 9.552, 8.565], [8.277, 1.654, 0.766], [3.999, 10.215, 3.279], [7.09, 10.454, 5.751], [0.529, 0.402, 3.356], [0.993, 5.019, 9.515], [1.91, 6.168, 4.672], [5.873, 8.828, 4.154], [8.951, 8.923, 3.801], [8.126, 1.437, 7.891], [9.607, 1.377, 5.53], [8.348, 1.42, 3.219], [9.481, 9.42, 1.198], [0.066, 0.832, 9.467], [10.18, 3.395, 2.935], [4.643, 4.317, 4.391], [9.544, 9.772, 7.676], [1.646, 5.089, 2.243], [0.967, 8.714, 9.657], [9.094, 4.387, 0.592], [2.641, 7.21, 0.32], [6.843, 3.308, 9.003], [8.902, 7.483, 9.293], [0.983, 8.908, 5.742], [0.601, 3.746, 5.299], [4.039, 7.401, 6.102], [2.35, 0.076, 0.803], [1.582, 1.219, 6.892], [4.135, 10.133, 6.285], [2.199, 2.236, 3.835], [6.584, 9.905, 1.61], [3.108, 2.027, 9.395], [10.263, 6.207, 6.674]], "Sn": [[6.038, 5.175, 8.723], [10.191, 1.188, 7.463], [9.696, 9.426, 9.737]], "Zn": [[2.589, 3.369, 2.297], [3.531, 5.862, 7.289], [2.315, 6.954, 2.594], [2.211, 9.928, 6.758], [2.547, 3.954, 9.171], [5.601, 3.125, 3.051], [2.37, 0.423, 2.763]]}}, "run_times": ["r²SCAN response to a field in our DFT code, 4 runs (98 to 101 atoms): 25 to 32 s each on one H100."]}